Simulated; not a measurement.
{"formula": "GaAlO3", "space_group": "R32", "property": "point defect", "of": {"defect": "F on O's site", "site": ["O", "9d", 0.3165, 0, 0]}, "method": {"name": "r²SCAN supercell at one k-point, searched from several starting structures in PBEsol, corrected for its size, and set against HSE06's band edges, with the energies of the states that are stable or nearly so from a larger supercell of 190 atoms", "program": "VASP 6.6.1, with our DFT code for the band edges and the permittivity, and pydefect 0.10.1 for the correction", "known_error": "Twenty donors' levels were 0.15 eV from measured ones on average, but the seven deeper than 0.1 eV were 0.4 off and the worst 1.4; formation energies were 0.5 eV off for Schottky and Frenkel pairs, nearly all in halides, and a like calculation of neutral oxygen vacancies was 0.8 eV off; those tests had no larger supercell."}, "notes": ["Only the nearest neighbours are listed, so longer bonds may be left out. An element's sites are numbered in the order in which the structure lists them. HSE06 often makes so wide a gap too narrow, by a few tenths of an eV or, in the widest, by over 2 eV, so levels may lie further from one edge or both than is given, and one just inside the true gap may be missed. The edges' error also passes into the formation energies of charged states, and of those with a shallow or localised carrier.", "The remaining notes are on the crystal's structure and ground state.", "The gap in r²SCAN is typically 20 to 30% too narrow, by our tests."], "caution": "Some of these results are doubtful; see the notes after them.", "values": {"host_band_gap_eV": 6.02, "stable_charges": [1, 0], "further_charges_may_be_stable": true, "transition_levels": [{"charges": "+1/0", "above_valence_band_eV": null, "below_conduction_band_eV": null}], "formation_energy_with_fermi_level_at_valence_band_top_eV": {"+1": -2.96, "0": null, "-1": 9.0}, "formation_energy_with_fermi_level_in_mid_gap_eV": 0.05, "growth_for_these_energies": {"favours_the_defect": "most", "chemical_potentials_from_elements_at_0_K_eV": {"F": -4.08, "O": -3.36}, "in_equilibrium_with": ["the phases into which the crystal would decompose, in its place", "solid Al₂O₃ from the Materials Project", "solid AlF₃ from the Materials Project", "solid GaO from our own calculations"]}, "unpaired_electrons": {"+1": 0, "0": 1}}, "structure": {"cell": {"a": 4.876, "c": 13.212}, "sites": [["Ga", "6c", 0, 0, 0.1043], ["Al", "6c", 0, 0, 0.3971], ["O", "9d", 0.3165, 0, 0], ["O", "9e", 0.7055, 0, 0.5]], "relaxed_in": "r²SCAN", "starting_structure": "an ordered model of a disordered alloy, made by putting other elements into a structure from the Materials Project or the Crystallography Open Database and relaxing it with the learned potential PET-OMat"}, "ground_state": {"method": "r²SCAN", "program": "our DFT code", "energy_above_hull_meV_per_atom": 20, "magnetic_order": "none"}, "notes_on_the_results": {"notes": ["Charges from +1 to −1 were calculated, in a supercell of 80 atoms whose images lie 9.8 Å apart. There, at one mean-value k-point, away from Γ, VASP relaxed 18 defect structures with PBEsol, and then, with r²SCAN, the best at each charge that the defect held. A relaxation stops, often at its first step in the second functional, once it is predicted to gain under 4 meV more in the first or 8 meV in the second, and that gain is counted. One that runs out of steps may have up to 50 meV left. The size correction (after Kumagai and Oba) uses a static permittivity of 10.7 to 14.9 by axis. Each of two sites of O had its own search through the charges. The numbers here are for the site O1, on which the defect costs least in r²SCAN, to within 0.05 eV, at a charge of 0.", "Aligned by the mean electrostatic potential, HSE06's valence-band top lies 0.85 eV below r²SCAN's, and its conduction-band bottom 0.22 eV above r²SCAN's, whose gap is 4.96 eV with the supercell's settings. Unless it is said below, a deep level stays put while those edges move, so its depth changes by that edge's shift.", "With r²SCAN, VASP also relaxed the states that are stable or nearly so in a larger supercell, of 190 atoms whose images lie 13.0 Å apart, and corrected them likewise. That changed their energies by −0.02 eV at +1 and −0.03 eV at 0 with the electron trapped. The results include those changes, while the structures, the relaxation that follows a capture and any other state's energy are the first cell's. Counting from the valence-band top, the first cell alone gave (+1/0) at 5.61 eV. Not all of that is settled.", "It isn't known whether the defect can turn negative.", "At a charge of +1, it has 2 Al at 1.94 Å and 2 Ga at 2.29 Å, where O had 2 Al at 1.87 Å and 2 Ga at 2.07 Å. At a charge of 0 the defect has the localised electron. It is shared by two Ga, which close from 2.92 to 2.65 Å and hold 28% and 17% of its orbital.", "At a charge of −1 it or the atoms near it can rearrange, but the best such structure that was found misses being stable by 0.34 eV where it comes nearest: it has 2 Al at 1.79 Å, where O had 2 Al at 1.87 Å and 2 Ga at 2.07 Å (of which 2 Ga are now 2.54 Å away), and lies 0.7 Å off the site.", "These energies put the crystal 20 meV per atom above its competing phases of other formulas, which is within the functional's error, so it is taken as level with them, which narrows the chemical potentials' range or fixes them.", "The following capture's numbers are only for information, and aren't settled, since the energy of one of its two charges isn't. At a charge of 0 the defect can capture a hole from the valence-band top, which frees 5.60 eV. The atoms then move, by 2.7 amu^½ Å in mass-weighted distance, and give 2.03 eV to phonons, so the emission peaks at 3.57 eV. Of that relaxation, 0.40 eV is the correction for the cell's size, mostly for the ions' polarisation beyond it. The motion and its forces are only those within the cell. By the forces that set off that motion, the phonons' mean energy is 62 meV, and so the Huang–Rhys factor is 33. That makes the band 0.84 eV wide at half its height in the cold, and 0.92 eV at 300 K. The two states' parabolas cross 1.6 eV up, which is the classical barrier to capture without light. Any error in HSE06's gap passes into these energies.", "The levels on the other site are only for information, and are from r²SCAN's energies in the first supercell, counted from HSE06's valence-band top. On O2 it costs 0.18 eV more in mid-gap, and has (+1/0) at 5.58 eV.", "At a charge of 0 the electron is loosely trapped. In our tests such ones came out up to 1.1 eV deeper than in HSE06, so that charge's energy and levels aren't settled.", "These numbers aren't settled, and are only for information. With the Fermi level at the valence-band top, the formation energy came out at 2.64 eV at a charge of 0. A localised carrier's energy is from an orbital of the distorted cell without it, and moves with its band edge from r²SCAN to HSE06. Counted from the valence-band top, the runs put the level (+1/0) at 5.60 eV.", "F₂ and O₂ are taken as no richer than at 1000 K and 1 bar, and all else is at 0 K. With the Fermi level less than 2.96 eV above the valence-band top its energy is below zero, so it would form until it had pushed the Fermi level back."]}, "run_times": {"this_property": ["Our DFT code, r²SCAN single point (10 atoms, 100 k-points): 5 s on 4 vCPUs (AMD EPYC).", "Our DFT code, HSE06 single point with band energies (10 atoms, 4×4×4 k-mesh, bands at 3 k-points): 18 s on 16 vCPUs (AMD EPYC).", "Our DFT code, r²SCAN single point with band energies (10 atoms, 6×6×6 k-mesh, bands at 4 k-points): 8 s on 4 vCPUs (AMD EPYC).", "Our DFT code, r²SCAN DFPT Γ-point phonons, permittivity and Born charges with their ground state (10 atoms, 100 k-points, further k-points of its own for the field's response): 11 s on 16 vCPUs (AMD EPYC).", "pydefect, finite-size charge corrections, 24 runs: 2 to 4 s each on 4 vCPUs (AMD EPYC), summing to 60 s.", "Its runs, timed or not, include those on the perfect crystal, and any on an element, but not those behind its hull of competing phases."]}}